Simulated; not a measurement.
{"formula": "Ti2Co2In", "space_group": "Immm", "property": "relaxed structure and formation energy", "method": {"name": "r²SCAN", "program": "dft", "known_error": "On magnetic metals in our tests, it missed measured formation enthalpies by 0.08 eV per atom and volumes by 2% on average. Its competing phases and elements may have used any of our builds. Put on one zero, their energies agreed within 0.13 meV per atom in nine of ten, but about one magnetic run in fifty ended in another state."}, "notes": ["The hull is built from a list of measured and predicted phases of these elements, in the same method. Most of those were relaxed by a learned potential and then loosely by DFT, which in a few left the potential's cell as it was.", "In our tests the cohesive energies of 22 transition metals missed by 0.4 eV per atom on average, and a compound carries its elements' errors in proportion.", "The states at the Fermi level are averaged over about 0.1 eV.", "The formation energy is relative to ω-Ti (lower in r²SCAN than its usual form), ferromagnetic fcc Co (lower in r²SCAN than its usual form) and tetragonal In.", "r²SCAN puts the magnetic metals Cr, Fe and Co too low in energy beside many of their compounds, so one that has been made can seem unstable, most of all where that element is among its competing phases. In our tests, the formation energies of CoSb, Co₂P, Zr₂Co, HfCo₂, FeGe, FeSi and Cr₃Si lay about 0.1 to 0.2 eV per atom above measured ones, but those of Pt's alloys with Cr or Fe (CrPt₃, FePt, FePt₃ and Fe₃Pt) lay about as far below.", "r²SCAN can give a metal moments that are too large, or that the real one lacks, and can choose the wrong order."], "caution": "Some of these results are doubtful; see the notes after them.", "structure": {"cell": {"a": 4.314, "b": 5.165, "c": 6.762}, "sites": [["Ti", "4i", 0, 0, 0.2911], ["Co", "4g", 0, 0.2896, 0], ["In", "2b", 0, 0.5, 0.5]], "relaxed_in": "r²SCAN", "before_relaxation": {"source": "a guess, made by putting other elements into a structure that a learned potential had relaxed, and scaling its cell", "space_group": "Immm", "cell": {"a": 3.965, "b": 5.091, "c": 7.398}, "sites": [["Ti", "4i", 0, 0, 0.2957], ["Co", "4g", 0, 0.2751, 0], ["In", "2b", 0, 0.5, 0.5]]}}, "values": {"formation_energy_eV_per_atom": -0.152, "energy_above_hull_meV_per_atom": 202, "cohesive_energy_eV_per_atom": 4.4, "band_gap_eV": 0.0, "states_at_fermi_level_per_eV_per_atom": 0.64, "unenhanced_sommerfeld_coefficient_mJ_per_K2_per_mol_of_atoms": 1.5, "density_g_per_cm3": 7.24, "volume_Å3_per_atom": 15.06, "magnetic_order": "antiferromagnetic", "kind_of_order_is_decided_in_this_method": true, "net_moment_μB_per_formula_unit": 0.0, "dimensions_of_bonding": 3, "is_polar": false, "nearest_neighbours_Å": {"Co–Co": 2.17, "Ti–Co": 2.47, "Co–In": 2.62}, "neighbours": {"Ti": "6 Co (2 at 2.47 and 4 at 2.80 Å, the nearest two 74° apart), 5 Ti (1 at 2.83 and 4 at 3.41 Å) and 4 In (2 at 2.92 and 2 at 2.94 Å)", "Co": "1 Co at 2.17 Å, 6 Ti (2 at 2.47 and 4 at 2.80 Å) and 2 In at 2.62 Å", "In": "4 Co at 2.62 Å and 8 Ti (4 at 2.92 and 4 at 2.94 Å)"}, "lowest_mixture_of_other_formulas": [{"formula": "Ti3Co4In", "space_group": "R-3m", "share_of_atoms": 0.457, "formation_energy_eV_per_atom": -0.358, "structure_is_by_analogy": true}, {"formula": "TiCo", "space_group": "Pm-3m", "share_of_atoms": 0.343, "formation_energy_eV_per_atom": -0.408, "structure_is_from": "the Materials Project"}, {"formula": "Ti2In5", "space_group": "P4/mbm", "share_of_atoms": 0.2, "formation_energy_eV_per_atom": -0.251, "structure_is_from": "the Materials Project"}], "energy_above_that_mixture_meV_per_atom": 202}, "notes_on_the_results": {"notes": ["DFT reaches this structure both by itself and after a learned potential has taken the relaxation's first steps. No distortion of lower symmetry was looked for, except any that an order of spins or orbitals brings, so the crystal may be unstable against one.", "Another structure of this formula, one built by analogy with a form of Ti₂Ni₂In, in space group P4/mbm, lies 107 meV per atom below the crystal. That structure has a formation energy of −0.259 eV per atom and 14.6 Å³ per atom, and is listed with 10 atoms in its primitive cell. On its own mesh of k-points, that structure's gap is zero in r²SCAN."]}, "run_times": {"relaxation_and_ground_state": ["The learned potential PET-OMat, first guess at the structure, which DFT may not use (5 atoms): 9 s on 4 vCPUs (Intel Xeon).", "r²SCAN single point, 4 runs (spin-polarised): from 12 s (5 atoms, 144 k-points) to 3.8 min (10 atoms, 288 k-points, light settings) on 4 vCPUs (Intel Xeon), summing to 6.0 min.", "r²SCAN relaxation, 7 runs (spin-polarised): from 14 s (10 atoms, 240 k-points, 5 steps) to 30 s (10 atoms, 252 k-points, 8 steps) on 16 vCPUs (Intel Xeon), summing to 2.2 min.", "r²SCAN relaxation, 3 runs (5 atoms): from 17 s (192 k-points, spin-polarised, 2 steps) to 28 s (576 k-points, 6 steps) on 4 vCPUs (Intel Xeon), summing to 68 s.", "r²SCAN single point, 13 runs: from 7 s (5 atoms, 144 k-points, spin-polarised) to 67 s (5 atoms, 600 k-points, spin-polarised, light settings) on 4 vCPUs (Intel Xeon), summing to 5.7 min.", "r²SCAN single point, 10 runs (spin-polarised): from 6 s (10 atoms, 300 k-points, light settings) to 28 s (20 atoms, 256 k-points, light settings) on 16 vCPUs, summing to 2.6 min.", "r²SCAN single point with band energies (10 atoms, 560 k-points, bands at 270 k-points, spin-polarised): 20 s on 16 vCPUs (Intel Xeon).", "Together these used 2.2 vCPU-hours."]}}